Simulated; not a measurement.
{"formula": "C2H5Cl3O", "space_group": "Pca2_1", "property": "refractive index and optical absorption", "method": {"name": "r²SCAN+rVV10 by independent particles, moved to HSE06's gap, without excitons, local fields, phonons or spin–orbit coupling", "program": "dft", "known_error": "In our tests on three crystals of molecules or rare-gas atoms the refractive index was 6 to 9% too high, partly because their relaxed cells are denser than the measured ones."}, "notes": ["The onsets rest on HSE06's gap, which is too narrow in such crystals, and leave out excitons, which lower a real edge and so take back much of that error, or reverse it. In our two tests, that gap lay 0.3 and 0.4 eV above the measured edge of absorption.", "Coordinates of k are in the reciprocal axes of the conventional cell.", "The remaining notes are on the crystal's structure and ground state.", "In a crystal of molecules, the gap in r²SCAN+rVV10 was typically 35 to 45% narrower than by G₀W₀ in our tests."], "values": {"refractive_index_at_long_wavelengths": 1.6, "electronic_permittivity": 2.55, "refractive_index_at_589_nm": 1.61, "refractive_index_at_589_nm_by_polarisation": {"along a": 1.63, "along b": 1.63, "along c": 1.58}, "birefringence_at_long_wavelengths": 0.05, "birefringence_at_589_nm": 0.054, "abbe_number": 58, "onset_of_direct_absorption_at_1_per_μm_eV": 6.26, "onset_above_band_gap_eV": 0.05, "onset_of_direct_absorption_at_10_per_μm_eV": 7.12, "direct_absorption_at_589_nm_per_μm": 0, "efficiency_of_an_ideal_solar_cell_0.5_μm_thick_by_direct_absorption_percent": 0.0}, "structure": {"cell": {"a": 19.078, "b": 7.241, "c": 4.337}, "sites": [["C", "4a", 0.1129, 0.1993, 0], ["C", "4a", 0.1755, 0.7265, 0.2726], ["H", "4a", 0.155, 0.7002, 0.0423], ["H", "4a", 0.1372, 0.1371, 0.2012], ["H", "4a", 0.1316, 0.7273, 0.4348], ["H", "4a", 0.2113, 0.6145, 0.335], ["H", "4a", 0.2378, 0.9124, 0.4614], ["O", "4a", 0.2105, 0.9005, 0.2675], ["Cl", "4a", 0.0508, 0.366, 0.1204], ["Cl", "4a", 0.0721, 0.0213, 0.7867], ["Cl", "4a", 0.1807, 0.3022, 0.7779]], "relaxed_in": "r²SCAN+rVV10", "starting_structure": "a measured one from the Crystallography Open Database"}, "ground_state": {"method": "r²SCAN+rVV10", "program": "dft", "energy_above_hull_meV_per_atom": 239, "magnetic_order": "none"}, "notes_on_the_results": {"notes": ["Every transition is moved up by 1.43 eV, which makes the least direct gap 6.26 eV, as in HSE06. The band gap in HSE06 is 6.22 eV, and without phonons nothing is absorbed between the two.", "The transition across r²SCAN+rVV10's least direct gap, at a point near k = (0, 0.18, 0.15), is forbidden or nearly so: its Kane energy 2|p|²/m is under 0.01 eV. The first transition at that point whose mean Kane energy is 1 eV or more lies 2.29 eV higher.", "Up to 13 eV, the mean ε₂, smoothed by 0.1 eV, has 5 peaks, of which the lowest in energy and the most prominent are 0.25 at 6.5 eV, 1.3 at 7.7 eV, 2.5 at 9.9 eV and 5.3 at 11.8 eV.", "The remaining notes are on the crystal's structure and ground state.", "Its volume ends 8% smaller and its cell's c ends 7% shorter than in the measured structure from which it began. The calculation leaves out thermal and zero-point expansion."]}, "run_times": {"this_property": ["HSE06 single point with band energies (44 atoms, 15 k-points, bands at 9 k-points): 61 s on 16 vCPUs (Intel Xeon).", "r²SCAN+rVV10 single point with independent-particle optics (44 atoms, 30 k-points, 209 bands, k·p interpolation between the k-points): 33 s on 16 vCPUs (AMD EPYC).", "r²SCAN+rVV10 single point with independent-particle optics (44 atoms, 30 k-points, 1 k-point for the optics, 82 empty bands): 48 s on 16 vCPUs (Intel Xeon).", "Together these used 38 vCPU-minutes."]}}